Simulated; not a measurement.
{"formula": "NiP2", "space_group": "C2/c", "property": "relaxed structure and ground state", "method": {"name": "r²SCAN+D3", "program": "dft", "in_general": "The crystal is relaxed with density functional theory in a plane-wave PAW code, using r²SCAN+D3, with spin. That is r²SCAN, a meta-GGA functional, with the D3(BJ) correction for dispersion forces. DFT starts from a learned potential's guess (PET-MAD or PET-OMat) where that lies near the starting structure, and from the starting structure too where the guess goes far. A few collinear magnetic orders are tried wherever a moment survives, and the relaxation keeps the starting symmetry unless such an order lowers it. All this is at 0 K, for perfectly ordered crystals, without zero-point energy, spin–orbit coupling or a Hubbard U. D3 adds an attraction between pairs of atoms, whose strength goes by their elements and their numbers of neighbours. It is used with Becke–Johnson damping and without its three-body term. D4 has one, but its pair terms differ too, since they depend on charges and have other fitted numbers. In the binding between layers, chains or molecules, that difference outweighed the triples in about half of 38 crystals that we compared. For some elements the pairs' strength can change abruptly with the number of neighbours, which put steps of up to 75 meV per atom in the energies of their measured crystals as we scaled the cells. Such steps turned up with Cr, Mn, Fe, Co, Ni, Ge, Mo, Tc, Ru, Pd, In, Sn, W, Re, Tl and Pb, though seldom with some of them."}, "notes": ["The dispersion term of r²SCAN+D3 can change abruptly with an atom's number of neighbours. As we scaled measured crystals' cells, this put steps of up to 15 meV per atom in the energies of some with Ni. We didn't check this crystal or its elements' references for such a step. One could make its cell and energy wrong."], "caution": "Some of these results are doubtful; see the notes after them.", "structure": {"cell": {"a": 6.381, "b": 5.558, "c": 5.575, "beta": 119.34}, "sites": [["Ni", "4c", 0.25, 0.25, 0], ["P", "8f", 0.1976, 0.1146, 0.3344]], "relaxed_in": "r²SCAN+D3", "starting_structure": "a measured one from the Crystallography Open Database", "before_relaxation": {"space_group": "C2/c", "cell": {"a": 6.352, "b": 5.604, "c": 5.621, "beta": 119.62}, "sites": [["Ni", "4c", 0.25, 0.25, 0], ["P", "8f", 0.1995, 0.1153, 0.3361]]}}, "values": {"volume_Å3_per_atom": 14.36, "density_g_per_cm3": 4.65, "formation_energy_eV_per_atom": -0.441, "band_gap_eV": 0.44, "least_direct_gap_eV": 0.47, "magnetic_order": "none"}, "measured": ["Measured at an unlisted temperature: a = 6.352 Å, b = 5.604 Å, c = 5.621 Å and β = 119.62° (Kristallografiya 45, 974, 2000; COD 1526196). The relaxed volume is 0.9% smaller. In the measured cell, the relaxed fractional coordinates put every atom within 0.02 Å of its measured place."], "notes_on_the_results": {"notes": ["Relaxed NiP₂: space group C2/c, 6 atoms in the primitive cell, 14.36 Å³ per atom, 4.65 g/cm³", "Neighbours: Ni has 4 P at 2.18 Å [NiP₄ square]. P has 2 Ni at 2.18 Å and 2 P at 2.22 Å. The shortest Ni–Ni distance is 3.04 Å.", "Formation energy: −0.441 eV per atom, from ferromagnetic fcc Ni (space group Fm-3m) and black P (space group Cmce; measured enthalpies start from red P or else from white P, which lies higher).", "D3's coefficients for Ni aren't steady in this crystal. As its lengths go from 85% to 102%, their change moves D3's energy by 9.6 meV per atom, by the program s-dftd3. In our tests of HSE06+D3, crystals in which it moved by over 8 meV per atom typically came out 2% larger in volume than in r²SCAN+rVV10, and others 3% smaller. So this cell and its energy may be false.", "Magnetism: no moments survive from a start with parallel spins.", "Band gap (r²SCAN+D3): 0.44 eV, indirect, from a point near k = (0.44, 0.18, −0.44) to a point near k = (0.49, 0.01, −0.61). At their nearest, the two edges' k-points lie 0.27 Å⁻¹ apart. The least direct gap is 0.47 eV, at a point near k = (0.5, 0, −0.59). Here k is in the reciprocal axes of the conventional cell."], "on_the_method": {"caveats": ["D3's coefficients for Ni aren't steady in this crystal. As its lengths go from 85% to 102%, their change moves D3's energy by 9.6 meV per atom, by the program s-dftd3. In our tests of HSE06+D3, crystals in which it moved by over 8 meV per atom typically came out 2% larger in volume than in r²SCAN+rVV10, and others 3% smaller. So this cell and its energy may be false.", "D3's coefficients change steeply with this crystal's size, which may have given it a false cell, energy, modulus or magnetic order."]}}, "run_times": {"this_calculation": ["r²SCAN+D3 single point, 3 runs (6 atoms): from 7 s (96 k-points, spin-polarised) to 10 s (480 k-points) on 4 vCPUs (Intel Xeon), summing to 26 s.", "r²SCAN+D3 relaxation (6 atoms, 216 k-points, 6 steps): 11 s on 4 vCPUs (Intel Xeon).", "r²SCAN+D3 single point with band energies (6 atoms, 240 k-points, bands at 398 k-points): 4 s on 16 vCPUs (AMD EPYC).", "r²SCAN+D3 single point with band energies, 4 runs (6 atoms, 240 k-points): from 6 s (bands at 75 k-points) to 8 s (bands at 109 k-points) on 4 vCPUs (Intel Xeon), summing to 28 s.", "s-dftd3, D3 dispersion energies at several volumes (6 atoms): 1 s on 4 vCPUs (AMD EPYC).", "Together these used 5.5 vCPU-minutes."]}}